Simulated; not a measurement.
{"formula": "Pb2ZrTiO6", "space_group": "R3m", "property": "point defect", "of": {"defect": "Ge on Ti's site"}, "method": {"name": "DD-RSH-CAM supercell at one k-point, with the atoms relaxed from where r²SCAN left them after a search in PBEsol, and corrected for its size, with r²SCAN's changes of energy in a larger supercell of 130 atoms", "program": "VASP 6.6.1, with our DFT code for the band gap and the permittivities, and pydefect 0.10.1 for the correction", "known_error": "This sort of defect wasn't checked systematically, but donors' levels deeper than 0.1 eV were 0.4 eV from measured ones on average, and anion vacancies' 0.2 eV; those tests had no larger supercell and no relaxation in the hybrid. This method failed a later check on impurities of many sorts, though it would have passed without the cases in Ge. It missed 6 of 24 measured levels, and we allowed at most a fifth. With each missed one put at a band edge, it was off by 19% of the gap on average, and a guess of mid-gap by 28%. That leaves out 82 more, which it hadn't settled or hadn't been run for. Of the 17 in hosts other than Ge it missed 3, and was off by 14%, against that guess's 25%."}, "notes": ["Charges from +2 to −2 were calculated, in a supercell of 60 atoms whose images lie 10.0 Å apart. There, at one mean-value k-point, away from Γ, VASP relaxed 26 defect structures with PBEsol, and then, with r²SCAN, the best at each charge that the defect held. A relaxation stops, often at its first step in the second functional, once it is predicted to gain under 4 meV more in the first or 8 meV in the second, and that gain is counted. One that runs out of steps may have up to 50 meV left. The size correction (after Kumagai and Oba) uses a static permittivity of 30 to 171 by axis.", "An electron that might trap itself beside it wasn't sought. This Ge has no valence electron left to give once the defect's charge is 0, so at +2 the further holes are on the host's atoms. Only the nearest neighbours are listed, so longer bonds may be left out.", "The remaining notes are on the crystal's structure and ground state.", "In a wide-gap oxide of Ti, V, Nb, Ta, Mo or W, the gap in r²SCAN is typically 0 to 15% below the measured edge of absorption, by our tests."], "caution": "Some of these results are doubtful; see the notes after them.", "structure": {"cell": {"a": 5.735, "c": 14.245}, "sites": [["Pb", "3a", 0, 0, 0], ["Pb", "3a", 0, 0, 0.4975], ["Zr", "3a", 0, 0, 0.7296], ["Ti", "3a", 0, 0, 0.2297], ["O", "9b", 0.1667, 0.8333, 0.2936], ["O", "9b", 0.1768, 0.8232, 0.7987]], "relaxed_in": "r²SCAN", "starting_structure": "a calculated one from the Materials Project"}, "values": {"host_band_gap_eV": 4.36, "stable_charges": null, "transition_levels": [{"charges": "+2/+1", "above_valence_band_eV": null, "below_conduction_band_eV": null}, {"charges": "+1/0", "above_valence_band_eV": null, "below_conduction_band_eV": null}, {"charges": "0/-2", "above_valence_band_eV": null, "below_conduction_band_eV": null}]}, "ground_state": {"method": "r²SCAN", "program": "our DFT code", "energy_above_hull_meV_per_atom": 31, "magnetic_order": "none"}, "notes_on_the_results": {"notes": ["VASP then relaxed the perfect cell and four of the defect's structures in DD-RSH-CAM, on the same lattice. The perfect cell's atoms moved by up to 0.05 Å, which gained 0.11 eV, and the defect's structures were given the same moves beforehand. The valence-band top is the perfect cell's highest level, moved by r²SCAN's step from its k-point to the true top. The gap of 4.36 eV is DD-RSH-CAM's by our DFT code on r²SCAN's structure, less the 0.01 eV by which relaxing narrowed it at the cell's k-point. These values leave out spin–orbit coupling, which narrows the ground state's gap by 0.04 eV. DD-RSH-CAM's share of exact exchange falls from 100% at short range to 16% at long range, which is the inverse of the crystal's electronic permittivity, and is half way between at 0.3 Å. Where a band edge is made of d levels whose shell isn't full, DD-RSH-CAM's gap can be far too wide: by 1 to 3 eV in the monoxides from MnO to NiO (Liu et al., 2020, J. Phys.: Condens. Matter 32, 015502). In our tests it is 0.7 eV too wide in TiO₂, whose shell is empty, and in LiCoO₂, whose cobalt has no moment, it is 6.5 eV where HSE06 gives 4.2.", "The study in r²SCAN has these doubts. At a charge of −2, but for the move of the conduction-band bottom to HSE06's, electrons are bound hardly more deeply than in the perfect crystal, if at all, and may lie on the host. So that charge isn't counted. Whether a charge more negative than 0 is stable isn't known, since that turns on an energy that this method can't give. The hybrid started only from its structures, so a level beside a charge of −2 isn't settled here either.", "With r²SCAN, VASP also relaxed the states that are stable or nearly so in a larger supercell, of 130 atoms whose images lie 12.8 Å apart, and corrected them likewise. That changed their energies by 0.00 eV at +1, +0.01 eV at 0 and −0.08 eV at −2. DD-RSH-CAM wasn't run in that cell, and its energies at those charges are given the same changes.", "As the Fermi level rises through the gap, the defect's charge seems to go from +2 to +1, then 0, then −2. (+2/+1) isn't settled, and came out 0.39 eV above the valence-band top and 3.97 eV below the conduction-band bottom. (+1/0) isn't settled, and came out 0.51 eV above the valence-band top and 3.84 eV below the conduction-band bottom. (0/−2) isn't settled: at a charge of −1, its hole might trap itself in so polar a crystal, and no distortion that would trap it was calculated. Whatever that state's energy, the charges 0 and −2 cross 3.87 eV above the valence-band top and 0.48 eV below the conduction-band bottom. The charge of 0 may not be stable at all, since the state at a charge of −1 may lie lower.", "Counting from the valence-band top, the study from r²SCAN's energies, in HSE06's gap of 3.9 eV, has (+1/0) at 0.08 eV; (0/−2) unsettled at 3.77 eV. That puts (+1/0) 3.80 eV below HSE06's conduction-band bottom. That study's energy at a charge of +1 isn't plain r²SCAN's, whose self-interaction tends to spread a carrier. The trapped hole's energy is taken from its orbital, as calculated in the same structure without that carrier. Not all of that study's levels are settled.", "At a charge of 0, it has 6 O at 1.88 to 1.99 Å, where Ti had 6 O at 1.87 to 2.11 Å. At a charge of +1, with one unpaired electron and 80% of the atoms' spin on one O, it has 6 O at 1.87 to 1.95 Å, where Ti had 6 O at 1.87 to 2.11 Å. At a charge of −2, it has 3 O at 1.88 to 2.01 Å, where Ti had 6 O at 1.87 to 2.11 Å (of which 3 O are now 2.59 Å away), and lies 0.4 Å off the site. At a charge of +2, it has 6 O at 1.76 to 2.26 Å, where Ti had 6 O at 1.87 to 2.11 Å, and lies 0.4 Å off the site, and one O atom has moved 1.2 Å off its site, and two O have formed a bond of 1.45 Å.", "The defect's own relaxation in DD-RSH-CAM gained 0.16 eV at +2, 0.24 eV at +1, 0.04 eV at 0 and 0.37 eV at −2.", "The following capture's numbers are only for information, and aren't settled, since its level isn't. At a charge of +1 the defect can capture an electron from the conduction-band bottom, which frees 3.84 eV. The atoms then move, by 7.7 amu^½ Å in mass-weighted distance, and give 1.21 eV to phonons, so the emission peaks at 2.64 eV. Of that relaxation, 0.33 eV is the correction for the cell's size, mostly for the ions' polarisation beyond it. The motion and its forces are only those within the cell. By the forces that set off that motion, the phonons' mean energy is 44 meV, and so the Huang–Rhys factor is 27. That makes the band 0.54 eV wide at half its height in the cold, and 0.65 eV at 300 K. The two states' parabolas cross 1.4 eV up, which is the classical barrier to capture without light. Any error in DD-RSH-CAM's gap passes into these energies.", "This defect has settled charges or levels only in r²SCAN, so no other functional confirms them.", "The remaining notes are on the crystal's structure and ground state.", "Another structure of this formula, one from the Materials Project in space group P4mm, lies 10 meV per atom below the crystal."]}, "run_times": {"this_property": ["Our DFT code, r²SCAN DFPT permittivity and Born charges with their ground state (10 atoms, 4×4×4 k-mesh, further k-points of its own for the field's response): 16 s on 4 vCPUs (AMD EPYC).", "Our DFT code, RPA@r²SCAN dielectric matrix at one q-point with its ground state (10 atoms, 4 k-points, 1,214 empty bands, 150 eV screening cutoff): 10 s on 16 vCPUs (AMD EPYC).", "Our DFT code, DD-RSH-CAM single point (10 atoms, 50 k-points): 21 s on 16 vCPUs (AMD EPYC).", "Our DFT code, DD-RSH-CAM's screened stand-in single point with band energies (10 atoms, 50 k-points, bands at 3 k-points): 44 s on 16 vCPUs (AMD EPYC).", "Our DFT code, r²SCAN single point (10 atoms, 4×4×4 k-mesh): 6 s on 4 vCPUs (AMD EPYC).", "Our DFT code, HSE06 single point with band energies (10 atoms, 50 k-points, bands at 3 k-points): 34 s on 16 vCPUs (AMD EPYC).", "Our DFT code, r²SCAN single point with band energies (10 atoms, 5×5×5 k-mesh, bands at 4 k-points): 7 s on 4 vCPUs (AMD EPYC).", "Our DFT code, r²SCAN DFPT Γ-point phonons, permittivity and Born charges with their ground state (10 atoms, 4×4×4 k-mesh, further k-points of its own for the field's response): 17 s on 16 vCPUs (AMD EPYC).", "Our DFT code, r²SCAN DFPT Γ-point phonons with their ground state (10 atoms, 320 k-points): 36 s on 16 vCPUs (AMD EPYC).", "pydefect, finite-size charge corrections, 35 runs: 2 to 7 s each on 4 vCPUs, summing to 1.7 min.", "Its runs, timed or not, include those on the perfect crystal, and the semilocal search for the defect's structures."]}}